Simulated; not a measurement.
{"formula": "Pb5PoS4", "space_group": "Immm", "property": "refractive index and optical absorption", "method": {"name": "r²SCAN+rVV10 by independent particles, moved to HSE06's gap, without excitons, local fields, phonons or spin–orbit coupling", "program": "dft"}, "notes": ["Coordinates of k are in the reciprocal axes of the conventional cell.", "The remaining notes are on the crystal's structure and ground state.", "Nearly all the compounds of Po from which the hull is built are copies of like elements' compounds, so a missing competing phase is likelier than usual.", "Without spin–orbit coupling, the gap in r²SCAN+rVV10 of a compound of Pb, Bi or Po can be far wider than the real one, as it is in PbTe and Bi₂Te₃."], "caution": "Some of these results are doubtful; see the notes after them.", "values": {"refractive_index_at_589_nm": null, "onset_of_direct_absorption_at_1_per_μm_eV": null}, "structure": {"cell": {"a": 4.287, "b": 6.137, "c": 21.485}, "sites": [["Pb", "2a", 0, 0, 0], ["Pb", "4i", 0, 0, 0.1964], ["Pb", "4i", 0, 0, 0.3864], ["Po", "2d", 0.5, 0, 0.5], ["S", "4j", 0.5, 0, 0.1011], ["S", "4j", 0.5, 0, 0.2938]], "relaxed_in": "r²SCAN+rVV10", "starting_structure": "a guess, made by putting other elements into another crystal's structure, with its cell estimated from like compounds, by learned potentials and a fit to DFT's volumes"}, "ground_state": {"method": "r²SCAN+rVV10", "program": "dft", "energy_above_hull_meV_per_atom": 53, "magnetic_order": "none"}, "notes_on_the_results": {"notes": ["The unshifted direct gap is under 0.15 eV. The dipoles grow as one over that gap, and a shift doesn't shrink them, so the absorption near the edge can be far too high. So none of the figures in these notes is given as a value.", "Optical spectrum by independent particles, in the DFT code with r²SCAN+rVV10, without excitons, local fields, phonons or spin–orbit coupling. Every transition is moved up by 0.15 eV, which makes the least direct gap 0.22 eV, as in HSE06. That is also its band gap.", "The transition across r²SCAN+rVV10's least direct gap, at the zone-boundary point k = (0.5, 0.5, 0), is weak: its Kane energy 2|p|²/m is 0.19 eV, as a mean over polarisations (0.02 along a, 0.54 along b and 0.00 along c). The first one at that point whose mean Kane energy is 1 eV or more lies 1.01 eV higher.", "Averaged over polarisations, absorption reaches 1 per μm (10⁴ cm⁻¹) at 0.75 eV, which is 0.53 eV above the band gap of 0.22 eV, and 10 per μm at 1.55 eV. At 589 nm (2.10 eV) it is 36 per μm. Direct absorption that is under 1 per μm, but can still matter in a thick piece, begins at the least direct gap of 0.22 eV.", "Some polarisation reaches 1 per μm at 0.51 eV, and at 1.07 eV all of them do, a spread of 0.57 eV. By axis, it is first reached at 1.04 eV along a, 0.51 eV along b and 1.07 eV along c.", "Up to 7 eV, the mean ε₂, smoothed by 0.1 eV, has a peak of 30 at 3.1 eV.", "With the ions held, the mean permittivity is 18.05 in the static limit, for a long-wave index of 4.25 and a birefringence of 0.435. At 589 nm the mean refractive index is 5.14 (5.28 along a, 5.04 along b and 5.23 along c), with a birefringence of 0.239. That photon's energy lies above the direct gap, so the index there is the real part of a complex one, and can change fast with the wavelength. The mean index doesn't rise from 656 nm to 486, where it is 5.19 and 5.00, so it has no Abbe number.", "Sunlight (AM1.5G) offers 69.0 mA/cm² above the band gap of 0.22 eV, of which a film 500 nm thick on a mirror, with no reflection at its front, absorbs 59.2. With only the radiative loss of a perfect absorber with that gap, the film's efficiency would be 1.6%.", "The shift exceeds the gap that it corrects, so the strength of the absorption near the edge is uncertain. With Pb and Po, spin–orbit coupling could lower the edge by anything from almost nothing to about 1.2 eV, and no value from this spectrum is corrected for that. If p, d or f levels of Pb and Po form a band edge, spin–orbit coupling mixes them, which can brighten a weak or forbidden transition, though not one that parity forbids, and can shrink the spread between polarisations."], "on_the_method": {"known_error": "Our tests don't cover a spectrum that fails its checks."}}, "run_times": {"this_property": ["HSE06 single point with band energies, 2 runs (10 atoms, 64 k-points, bands at 5 k-points): 40 to 52 s each on 16 vCPUs (Intel Xeon).", "r²SCAN+rVV10 single point with independent-particle optics, 2 runs (10 atoms, 120 k-points): 53 s (1 k-point for the optics, 14 empty bands) and 19 min (51 empty bands, k·p interpolation between the k-points) on 4 vCPUs (Intel Xeon).", "Together these used 1.7 vCPU-hours."]}}